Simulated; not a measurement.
{"formula": "Ti5MnFe4", "space_group": "P4/mmm", "property": "magnetocrystalline anisotropy and orbital moments", "method": {"name": "r²SCAN with spin–orbit coupling, in the projected form, by second variation, summed by tetrahedra", "program": "dft", "known_error": "On 20 ferromagnetic metals in our tests, given their measured structures and orders, it had the measured easy direction for 16 and the anisotropy constant within a factor of two for 10, but another order can reverse its sign. r²SCAN has no unique form for spins that can tilt. On 60 random magnets with small cells, in the DFT code but with smearing, older PAW data and coarser k-meshes, the spin–orbit part in its multicollinear form, which we trust less, differed from the projected form's by a median of 21%, and had the other sign for 6. In the projected form, second variation came within 10% of self-consistent runs for 56 of the 58 of those that had both."}, "notes": ["The anisotropy is for 0 K, and includes the dipolar energy. We haven't tested the orbital moments against measurements.", "An element's sites are numbered as they come in the structure.", "The remaining notes are on the crystal's structure and ground state.", "r²SCAN puts the magnetic metals Cr, Fe and Co too low in energy beside many of their compounds, so one that has been made can seem unstable, most of all where that element is among its competing phases.", "r²SCAN can give a metal moments that are too large, or that the real one lacks, and can choose the wrong order."], "caution": "The crystal's structure or ground state is in some doubt; see the notes after the results.", "structure": {"cell": {"a": 2.942, "c": 14.763}, "sites": [["Ti", "1a", 0, 0, 0], ["Ti", "2g", 0, 0, 0.1996], ["Ti", "2g", 0, 0, 0.3992], ["Mn", "1d", 0.5, 0.5, 0.5], ["Fe", "2h", 0.5, 0.5, 0.099], ["Fe", "2h", 0.5, 0.5, 0.297]], "relaxed_in": "r²SCAN", "starting_structure": "a calculated one from the Open Quantum Materials Database"}, "values": {"anisotropy_constant_MJ_per_m3": -0.03, "anisotropy_energy_meV_per_magnetic_atom": -0.024, "easy_plane_at_right_angles_to": "c", "direction_is_clear_of_the_k_point_error": true, "orbital_moments_μB": {"spins along c": {"Ti3": -0.004, "Mn": 0.013, "Fe2": 0.005}, "spins along a": {"Ti3": -0.005, "Mn": 0.013, "Fe2": 0.005}}}, "ground_state": {"method": "r²SCAN", "program": "dft", "energy_above_hull_meV_per_atom": 7, "magnetic_order": "ferromagnetic", "kind_of_order_is_decided_in_this_method": false}, "notes_on_the_results": {"notes": ["Spin–orbit coupling is added to the collinear state by second variation. In r²SCAN the spin moments within atomic spheres are Ti2 −0.05, Ti3 −0.29, Mn 1.08, Fe2 0.14 μB.", "The spins lie in the plane at right angles to c. Along c they cost 0.0236 meV per magnetic atom more, so K = −0.0296 MJ/m³, to within about 0.0053 from the k-points and how they are summed.", "In meV per magnetic atom, the energy along a less that along c is made of −0.0162 from spin–orbit coupling in second variation with smearing, −0.0005 from removing the smearing and −0.0069 from the dipolar fields between the atoms (without a sample's shape). Half the change in each element's spin–orbit energy is Ti −0.0058, Mn −0.0092, Fe −0.0017. That splits what two elements cause together equally between them, and would add up to the first part if second order were exact.", "Orbital moments are means over a site's atoms, projected on orthogonalised (Löwdin) atomic orbitals, in second variation, and positive where parallel to the atom's spin.", "The dipolar part is summed over the spin density of the run without spin–orbit coupling. It leaves out each atom's field on itself, taking an atom to be all the points that lie nearest to it. With touching spheres as the atoms, it would be −0.0067 meV per magnetic atom, in place of −0.0069.", "In its projected form, r²SCAN sees the spin density only along the direction that is being tested, so a tilt of the spins away from that direction has no exchange field.", "The finest k-mesh has 4,056 points. The directions' energies are summed on it by tetrahedra, which have no smearing but converge more slowly with the k-mesh. The density, the spin and orbital moments and the elements' shares have a Gaussian smearing of 0.1 eV. The PAW data and the cutoff, of 561 eV, are the defaults of the DFT code.", "The remaining notes are on the crystal's structure and ground state.", "The magnetic order is undecided, since the lowest states are too close to rank with confidence."]}, "run_times": {"this_property": ["r²SCAN single point (10 atoms, 507 k-points, spin-polarised): 26 s on 4 vCPUs (Intel Xeon).", "NumPy and SciPy, dipolar sum over the spin density: 4 s on 4 vCPUs (Intel Xeon).", "r²SCAN single point with force-theorem magnetic anisotropy, continued from the converged state (10 atoms, 507 k-points, 4,056-point k-mesh for the non-self-consistent bands, spin-polarised): 4.0 min on 4 vCPUs (Intel Xeon).", "Together these used 18 vCPU-minutes."]}}